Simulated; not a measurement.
{"formula": "LaCe2O4I", "space_group": "P4/mmm", "property": "magnetic ground state among collinear orders", "method": {"name": "r²SCAN+U (U = 1 eV on Ce)", "program": "dft", "known_error": "On oxides and halides of Ce and uranium we have tested it on only two measured magnets, which are too few to give its error."}, "notes": ["The moments are spins alone, and a site's is that within a sphere whose radius is about 0.4 of its atom's shortest bond.", "The values with spin–orbit coupling rest on a further run, with no atom moved and the spins started along c. All the others leave it out. A small change in Ce's spin doesn't show that the coupling matters little.", "In our tests on UO₂, CeO₂ and CeF₃, the gap in r²SCAN+U was about 1 to 3 eV too narrow (against the measured gaps in Chen and Kaltsoyannis, J. Phys. Chem. C 126, 11426, 2022; Lukens et al., Chemical Science, 2023; and Itoh et al., Journal of Luminescence, 2009)."], "caution": "Some of these results are doubtful; see the notes after them.", "values": {"magnetic_order": "ferromagnetic", "kind_of_order_is_decided_in_this_method": false, "net_moment_μB_per_formula_unit": 2.0, "magnetisation_T": 0.14, "site_moments_μB": {"Ce": 0.92}, "with_spin_orbit": {"sizes_of_spin_moments_μB": {"Ce": 0.91}, "net_spin_moment_μB_per_formula_unit": 1.98}, "without_it_on_the_same_k_points": {"sizes_of_spin_moments_μB": {"Ce": 0.92}, "net_spin_moment_μB_per_formula_unit": 2.0}, "list_of_orders": [{"order": "spins opposed in none of the Ce–Ce pairs at 4.12 Å, none at 4.83 Å and all at 4.93 Å", "energy_meV_per_magnetic_atom": 0.0}, {"order": "parallel spins", "energy_meV_per_magnetic_atom": 0}, {"order": "spins opposed in none of the Ce–Ce pairs at 4.12 Å, all at 4.83 Å and all at 4.93 Å", "energy_meV_per_magnetic_atom": 0.1}, {"order": "spins opposed in none of the Ce–Ce pairs at 4.12 Å, all at 4.83 Å and none at 4.93 Å", "energy_meV_per_magnetic_atom": 0.1}, {"order": "spins opposed in all of the Ce–Ce pairs at 4.12 Å, none at 4.83 Å and all at 4.93 Å", "energy_meV_per_magnetic_atom": 0.3}]}, "structure": {"cell": {"a": 4.121, "c": 9.766}, "sites": [["La", "1a", 0, 0, 0], ["Ce", "2h", 0.5, 0.5, 0.2526], ["O", "4i", 0, 0.5, 0.1516], ["I", "1b", 0, 0, 0.5]], "relaxed_in": "r²SCAN+U (U = 1 eV on Ce)", "starting_structure": "a calculated one from the Alexandria database"}, "ground_state": {"method": "r²SCAN+U", "program": "dft", "energy_above_hull_meV_per_atom": 27}, "notes_on_the_results": {"notes": ["By their coarse meshes of k-points, the list's energies can be several meV off.", "The lowest orders that were compared lie within 1 meV per magnetic atom of each other, so in this method the crystal would order only below about 10 K, if at all, unless other pairs of spins couple more strongly.", "The magnetic order is undecided, since the lowest states are too close to rank with confidence. One of them has opposed spins and no net moment, and the values are for another. The pairs that I bridges at over 140° are Ce–I–Ce at 7.57 Å (180°).", "This is the lowest state found from 13 collinear starts. The list's distances and energies, per Ce, are from rougher runs with fewer k-points, on the structure relaxed from parallel spins. With the full k-points, and relaxed only where that promised a gain, the best other state lies within 0.1 meV per Ce of it. In the rougher runs, an opposed order at +0.5 meV per Ce has a gap in r²SCAN+U that is 0.13 eV wider than parallel spins'. The list leaves out further states, from +0.2 up.", "The electrons with a U may settle in several states, and this is the lowest that a search found in this cell. The moment on Ce is the spin alone, without the orbital moment, which opposes the spin and is usually larger. A run that starts from free atoms' orbitals, with high parallel spins, ends instead in another insulating state. That lies 2 meV per atom above the lowest state that a search of the orbitals finds, with both on a starting guess that a learned potential had relaxed and DFT hadn't."]}}